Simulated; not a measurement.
{"formula": "ZnBrF", "space_group": "P2_1/c", "property": "band gap", "method": {"name": "HSE06, without phonons or spin–orbit coupling, but for the values that name the coupling", "program": "dft"}, "notes": ["HSE06's band edges were sought on its k-mesh, at points where the ground state's bands lie at or near their edges, and where its own levels pointed to a narrower gap. So a place that symmetry doesn't fix is usually taken from those bands, and is only rough.", "Coordinates of k are in the reciprocal axes of the conventional cell."], "structure": {"cell": {"a": 8.154, "b": 4.983, "c": 7.202, "beta": 104.93}, "sites": [["Zn", "4e", 0.1538, 0.1827, 0.2857], ["Br", "4e", 0.3239, 0.1052, 0.6077], ["F", "4e", 0.0473, 0.6454, 0.6837]], "relaxed_in": "r²SCAN+rVV10", "starting_structure": "a calculated one from the Alexandria database"}, "values": {"band_gap_eV": 5.07, "gap_type": "indirect", "valence_top_at": "near k = (0.3, 0, 0.3)", "conduction_bottom_at": "Γ", "least_direct_gap_eV": 5.19, "least_direct_gap_at": "Γ", "band_gap_with_spin_orbit_eV": 5.04}, "ground_state": {"method": "r²SCAN+rVV10", "program": "dft", "energy_above_hull_meV_per_atom": 98, "band_gap_eV": 4.12, "magnetic_order": "none"}, "notes_on_the_results": {"notes": ["The gap with spin–orbit coupling is HSE06's, less the 0.03 eV that the coupling takes from the gap in r²SCAN on this structure."], "on_the_method": {"known_error": "In our tests on ten ionic halides to which it gave 4 to 6 eV, HSE06 was 1.1 to 2.6 eV narrower than the measured band gap."}}, "run_times": {"this_property": ["HSE06 single point with band energies (12 atoms, 24 k-points, bands at 6 k-points): 26 s on 16 vCPUs (Intel Xeon).", "r²SCAN single point, 2 runs (12 atoms): 14 s (36 k-points) and 31 s (144 k-points) on 4 vCPUs (Intel Xeon).", "r²SCAN single point with band energies (12 atoms, 36 k-points, bands at 93 k-points): 8 s on 16 vCPUs (Intel Xeon).", "r²SCAN single point with band energies, 2 runs (12 atoms, 36 k-points): 10 s (bands at 10 k-points) and 14 s (bands at 24 k-points) on 4 vCPUs (Intel Xeon).", "r²SCAN+SOC single point with band energies (12 atoms, 36 k-points, with a search for the band edges over many further k-points): 14 s on 16 vCPUs (Intel Xeon).", "Together these used 17 vCPU-minutes.", "Of these, the runs added for a study of the band edges with spin–orbit coupling (methods run: r²SCAN, r²SCAN+SOC) used 10 vCPU-minutes.", "A calculation may also rest on runs that weren't added for it."]}}